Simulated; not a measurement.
{"formula": "Sr4Au", "space_group": "I4/m", "property": "Bader charges", "method": {"name": "r²SCAN, with Bader's analysis of the density", "program": "our DFT code", "known_error": "In our tests on over 100 crystals, our DFT code's and VASP's mean charges of an element differed by 0.01 e in the median, and by about 0.3 e at most, in perchlorates, where our DFT code's match a calculation with all the electrons."}, "notes": ["A Bader charge is not an oxidation state: in a salt it's usually smaller, and in an alloy it also counts how the atoms share the space.", "Our own script averages the atoms' charges, and gives any maximum of the density on a bond between two like atoms of a non-metal or metalloid to those atoms.", "Electrons between the atoms, as in an electride, count as an atom's unless the density has a maximum there.", "The values leave out spin–orbit coupling."], "caution": "The crystal's structure or ground state is in some doubt; see the notes after the results.", "values": {"mean_charges_e": {"Sr": 0.66, "Au": -2.63}, "mean_basin_volumes_Å3": {"Sr": 39.0, "Au": 60.7}}, "structure": {"cell": {"a": 10.415, "c": 3.998}, "sites": [["Sr", "8h", 0.2514, 0.4396, 0], ["Au", "2a", 0, 0, 0]], "relaxed_in": "r²SCAN", "starting_structure": "a calculated one from the Alexandria database"}, "ground_state": {"method": "r²SCAN", "program": "our DFT code", "energy_above_hull_meV_per_atom": 60, "magnetic_order": "none"}, "notes_on_the_results": {"notes": ["The remaining notes are on the crystal's structure and ground state.", "Another structure of this formula, one from Alexandria in space group Pm-3m, lies 52 meV per atom below the crystal.", "No moments are counted, by the atomic spheres and the net moment, but the run that gives the ground state's energy is spin-polarised, which the real crystal may not be. Its spin density's absolute value adds up to 0.19 μB per atom. Other results here may be for a state without spin."]}, "run_times": {"this_property": ["Our DFT code, r²SCAN single point with Bader charges (5 atoms, 648 k-points, spin-polarised): 82 s on 16 vCPUs (Intel Xeon)."]}}